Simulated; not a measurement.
{"formula": "Sc2O3", "space_group": "Ia-3", "property": "a dopant's or impurity's charge states, levels and formation energy", "of": {"defect": "Fe on Sc's site", "site": ["Sc", "8a", 0, 0, 0]}, "series": ["Guests on Sc's site in Sc2O3 (Ia-3)", "Fe on Sc's site in different crystals"], "results": {"r²SCAN": {"method": {"name": "r²SCAN supercell at one k-point, searched from several starting structures in PBEsol, corrected for its size, and set against HSE06's band edges", "program": "VASP 6.6.1 for the supercells and the alignment of the band edges, and our DFT code for the host's permittivities, gap in HSE06 and competing phases, with our own scripts for the search, the relaxations and the size correction", "known_error": "As it's run here, against 45 measured levels of 3d metals on a site (19 in Si or Ge), this method was 0.21 eV off on average, or 17% of the gap (101% at worst), and mostly too high, where guessing mid-gap is 24% off. Any that it didn't find in the gap (8) count as at its edge. That missed our pass mark, since it often mistook the change from one guest to another. As it's run here, 30 levels of 3d metals were 0.19 eV from measured ones on average, or 22% of their mean depth, and mostly too high. Any that it didn't find in the gap (1) count as at its edge. The tests of the method as it's run here weren't blind: the calculation, and our rules for which values count, were refined after results on those cases had been seen, though nothing was fitted to them. With earlier builds and no larger supercell, a blind test passed our mark on 28 levels of Ti to Cu, nearly all in tetrahedral semiconductors, whose depths were 0.18 eV from measured ones on average (21% of the mean depth), though both in gaps of over 3.5 eV were 0.8 eV too high. Formation energies were checked only for 8 interstitial 3d metals in Si, and were 0.43 eV (16%) from measured ones on average, and mostly too low.", "formation_energies": "They are VASP's, all shifted by under 0.01 eV, which is our DFT code's difference from it on single points at a charge of 0, each with its own elements. That is because VASP's PAW files here are lighter. At a charge of +2 the shifted energy still lies about 0.18 eV above our DFT code's."}, "values": {"host_band_gap_in_HSE06_eV": 5.69, "stable_charges": [2, 1, 0, -1, -2], "transition_levels": [{"charges": "+2/+1", "above_valence_band_eV": 1.23, "below_conduction_band_eV": 4.46}, {"charges": "+1/0", "above_valence_band_eV": 1.42, "below_conduction_band_eV": 4.27}, {"charges": "0/-1", "above_valence_band_eV": 3.64, "below_conduction_band_eV": 2.05}, {"charges": "-1/-2", "above_valence_band_eV": 5.59, "below_conduction_band_eV": 0.1}], "formation_energy_with_fermi_level_at_valence_band_top_eV": {"+2": -2.24, "+1": -1.01, "0": 0.41, "-1": 4.05, "-2": 9.64, "-3": 15.47}, "formation_energy_with_fermi_level_in_mid_gap_eV": 0.41, "growth_for_these_energies": {"favours_the_defect": "most", "chemical_potentials_from_elements_at_0_K_eV": {"Fe": -2.59, "Sc": -8.01}, "in_equilibrium_with": ["solid Fe₂O₃ from the Materials Project"]}, "unpaired_electrons": {"+2": 3, "+1": 4, "0": 5, "-1": 4, "-2": 3}, "capture_of_a_carrier": {"charge_before": -1, "captures": "hole", "zero_phonon_line_eV": 3.64, "relaxation_energy_eV": 0.89, "mean_phonon_energy_meV": 66, "huang_rhys_factor": 13.6, "classical_barrier_to_nonradiative_capture_eV": 2.12, "emission_peak_if_radiative_eV": 2.75, "emission_width_at_300_K_eV": 0.62}}, "bader_charges": {"method": "Bader's partition of r²SCAN's density in our DFT code, on VASP's structures and spins, in units of e. They are usually much smaller than formal charges.", "by_the_cell's_charge": {"+2": {"guest": 2.0, "atom_that_it_replaces": 2.1, "nearest_neighbours": [{"element": "O", "count": 6, "mean_charge": -1.2, "in_the_perfect_crystal": -1.4}]}, "+1": {"guest": 1.95, "atom_that_it_replaces": 2.1, "nearest_neighbours": [{"element": "O", "count": 6, "mean_charge": -1.28, "in_the_perfect_crystal": -1.4}]}, "0": {"guest": 1.88, "atom_that_it_replaces": 2.1, "nearest_neighbours": [{"element": "O", "count": 6, "mean_charge": -1.36, "in_the_perfect_crystal": -1.4}]}, "−1": {"guest": 1.44, "atom_that_it_replaces": 2.1, "nearest_neighbours": [{"element": "O", "count": 6, "mean_charge": -1.38, "in_the_perfect_crystal": -1.4}]}, "−2": {"guest": 1.16, "atom_that_it_replaces": 2.1, "nearest_neighbours": [{"element": "O", "count": 6, "mean_charge": -1.39, "in_the_perfect_crystal": -1.4}]}}}, "second_code": {"method": "Our DFT code repeated the stable states in r²SCAN as single points on VASP's structures and spins, with its own PAW files and its own energies of the elements. It then searched each for a lower electronic state, with the spin free and the atoms held. The structures, the band edges, any change in a larger supercell and any hydrogen-like estimate are taken from the first calculation, so those aren't checked.", "levels_above_valence_band": {"(+2/+1)": {"VASP_eV": 1.23, "dft_eV": 1.31, "difference_as_percent_of_the_gap": 1.4}, "(+1/0)": {"VASP_eV": 1.42, "dft_eV": 1.52, "difference_as_percent_of_the_gap": 1.7}, "(0/−1)": {"VASP_eV": 3.64, "dft_eV": 3.67, "difference_as_percent_of_the_gap": 0.5}, "(−1/−2)": {"VASP_eV": 5.59, "dft_eV": 5.57, "difference_as_percent_of_the_gap": -0.4}}, "formation_energy_from_the_elements_in_mid_gap": {"VASP_eV": 5.82, "dft_eV": 5.83, "difference_as_percent": 0.0}, "search_by_charge": {"+2": "It found no state more than 0.05 eV lower.", "+1": "It found no state more than 0.05 eV lower.", "0": "It found no state more than 0.05 eV lower.", "−1": "It found no state more than 0.05 eV lower.", "−2": "It found no state more than 0.05 eV lower."}}}, "HSE06": {"method": {"name": "HSE06 supercell at one k-point, with the atoms relaxed from where r²SCAN left them after a search in PBEsol, and also from where the other hybrid did, and corrected for its size", "program": "Our DFT code, after the semilocal runs in VASP 6.6.1, with our own scripts for the search, the relaxations and the size correction", "known_error": "As it's run here, against 45 measured levels of 3d metals on a site (19 in Si or Ge), this method was 0.18 eV off on average, or 16% of the gap (101% at worst), where guessing mid-gap is 24% off. Any that it didn't find in the gap (7) count as at its edge. That missed our pass mark, since it often mistook the change from one guest to another. As it's run here, 30 levels of 3d metals were 0.18 eV from measured ones on average, or 21% of their mean depth. Any that it didn't find in the gap (5) count as at its edge. The tests of the method as it's run here weren't blind: the calculation, and our rules for which values count, were refined after results on those cases had been seen, though nothing was fitted to them."}, "values": {"host_band_gap_eV": 5.71, "stable_charges": [2, 1, 0, -1], "further_charges_may_be_stable": true, "transition_levels": [{"charges": "+2/+1", "above_valence_band_eV": 0.71, "below_conduction_band_eV": 5.0}, {"charges": "+1/0", "above_valence_band_eV": 0.93, "below_conduction_band_eV": 4.78}, {"charges": "0/-1", "above_valence_band_eV": 3.44, "below_conduction_band_eV": 2.27}], "capture_of_a_carrier": {"charge_before": -1, "captures": "hole", "zero_phonon_line_eV": 3.44, "relaxation_energy_eV": 1.14, "mean_phonon_energy_meV": 67, "huang_rhys_factor": 16.9, "classical_barrier_to_nonradiative_capture_eV": 1.17, "emission_peak_if_radiative_eV": 2.31, "emission_width_at_300_K_eV": 0.7}}}, "DD-RSH-CAM": {"method": {"name": "DD-RSH-CAM supercell at one k-point, with the atoms relaxed from where r²SCAN left them after a search in PBEsol, and also from where the other hybrid did, and corrected for its size", "program": "Our DFT code, after the semilocal runs in VASP 6.6.1, with our own scripts for the search, the relaxations and the size correction", "known_error": "As it's run here, against 42 measured levels of 3d metals on a site (19 in Si or Ge), this method was 0.23 eV off on average, or 19% of the gap (89% at worst), where guessing mid-gap is 24% off. Any that it didn't find in the gap (7) count as at its edge. That missed our pass mark, since it often mistook the change from one guest to another. It gave no value for 3 more. As it's run here, 27 levels of 3d metals were 0.44 eV from measured ones on average, or 51% of their mean depth. We count that as a miss. Any that it didn't find in the gap (7) count as at its edge. It gave no value for 3 more, which may be the harder ones. The tests of the method as it's run here weren't blind: the calculation, and our rules for which values count, were refined after results on those cases had been seen, though nothing was fitted to them."}, "values": {"host_band_gap_eV": 7.28, "stable_charges": null, "transition_levels": [{"charges": "0/-1", "above_valence_band_eV": null, "below_conduction_band_eV": null}, {"charges": "-1/-3", "above_valence_band_eV": null, "below_conduction_band_eV": null}]}}}, "formation_energy_from_the_elements_in_mid_gap": {"about": "The guest comes from its element at 0 K, and any atom that it replaces returns to its own, so no compound limits their chemical potentials. The Fermi level is in the middle of HSE06's gap, and each method has its own lowest charge there. The elements have r²SCAN's structures and magnetic orders in each method, but for weak moments and moves worth under 0.05 eV, and any change that r²SCAN found in a larger supercell is added in each. Unless it's noted otherwise, the r²SCAN and rev-vdW-DF2 values are VASP's, shifted by our DFT code's difference from it on single points in r²SCAN. The HSE06 value comes from the same code and supercells as its levels, with no dispersion forces. The rev-vdW-DF2 value comes from single points in VASP on r²SCAN's structures and spins, at each charge within 0.5 eV of the lowest in r²SCAN. HSE06's and rev-vdW-DF2's formation energies haven't been checked against measurements. HSE06's value rests on elemental Fe and Sc, and a hybrid is poorly suited to a magnetic metal.", "r²SCAN": {"program": "VASP, shifted towards our DFT code", "charge": 0, "energy_eV": 5.83}, "HSE06": {"program": "our DFT code", "charge": 0, "energy_eV": 5.27, "by_charge_with_fermi_level_at_valence_band_top_eV": {"+2": 3.62, "+1": 4.34, "0": 5.27, "−1": 8.71}}, "rev-vdW-DF2": {"program": "VASP, shifted towards our DFT code", "charge": 0, "energy_eV": 6.32}, "agreement": {"on_the_sign": "they agree", "spread_eV": 1.05, "spread_as_percent_of_the_mean_size": 18}}, "explaining_quantities": {"about": "These are for the first supercell, and the charges that came out stable, except those whose energy is only an estimate. Each functional relaxes from the last one's structure, and stops once it's predicted to gain under 8 meV more (16 in r²SCAN, after its first step), so distances may be a few hundredths of an Å off its own minimum, or still the last one's. One k-point can split bonds that should be equal, by as much as 6% for a soft centre in a narrow gap, and so a splitting of that size doesn't show a real distortion. A guest's move off its site may be false too. Orbitals are Kohn–Sham ones at the supercell's one k-point, which misses the band edges, and count from that functional's own valence-band top with no correction for the cell's charge, so they aren't transition levels. The nearest atoms needn't all be bonded.", "host_band_edges_on_r²SCAN's_structure_with_the_mean_potentials_aligned": {"r²SCAN": {"valence_band_top_eV": 0.0, "conduction_band_bottom_eV": 4.45}, "HSE06": {"valence_band_top_eV": -0.68, "conduction_band_bottom_eV": 5.02}}, "host_static_permittivity_in_r²SCAN_principal_values": [15.6, 15.6, 15.6], "r²SCAN": {"moments_and_shares": "within VASP's atomic spheres", "nearest_atoms_of_the_replaced_atom_Å": {"O": [2.12, 2.12, 2.12, 2.12, 2.12, 2.12]}, "by_charge": {"+2": {"no_atom_moved_in_this_functional": true, "nearest_atoms_Å": {"O": [1.9, 1.9, 1.9, 1.9, 1.9, 1.9]}, "guest_off_its_site_Å": 0.0, "largest_move_of_a_host_atom_Å": 0.24, "the_cell's_moment_μB": 3, "moment_on_the_guest_μB": 2.7, "highest_filled_orbital": {"eV": -0.13, "percent_on_the_guest": 0}, "lowest_empty_orbital": {"eV": 1.15, "percent_on_the_guest": 80}}, "+1": {"nearest_atoms_Å": {"O": [1.88, 1.88, 1.95, 1.95, 2.11, 2.11]}, "guest_off_its_site_Å": 0.0, "largest_move_of_a_host_atom_Å": 0.25, "the_cell's_moment_μB": 4, "moment_on_the_guest_μB": 3.45, "highest_filled_orbital": {"eV": 0.48, "percent_on_the_guest": 33}, "lowest_empty_orbital": {"eV": 1.31, "percent_on_the_guest": 44}}, "0": {"nearest_atoms_Å": {"O": [2.06, 2.06, 2.06, 2.06, 2.06, 2.06]}, "guest_off_its_site_Å": 0.0, "largest_move_of_a_host_atom_Å": 0.07, "the_cell's_moment_μB": 5, "moment_on_the_guest_μB": 4.13, "highest_filled_orbital": {"eV": 0.55, "percent_on_the_guest": 33}, "lowest_empty_orbital": {"eV": 2.62, "percent_on_the_guest": 90}}, "-1": {"no_atom_moved_in_this_functional": true, "nearest_atoms_Å": {"O": [2.12, 2.12, 2.17, 2.17, 2.17, 2.17]}, "guest_off_its_site_Å": 0.0, "largest_move_of_a_host_atom_Å": 0.06, "the_cell's_moment_μB": 4, "moment_on_the_guest_μB": 3.64, "highest_filled_orbital": {"eV": 3.36, "percent_on_the_guest": 92}, "lowest_empty_orbital": {"eV": 4.57, "percent_on_the_guest": 84}}, "-2": {"nearest_atoms_Å": {"O": [2.18, 2.18, 2.23, 2.23, 2.24, 2.24]}, "guest_off_its_site_Å": 0.0, "largest_move_of_a_host_atom_Å": 0.14, "the_cell's_moment_μB": 3, "moment_on_the_guest_μB": 3.3, "highest_filled_orbital": {"eV": 4.67, "percent_on_the_guest": 56}, "lowest_empty_orbital": {"eV": 4.73, "percent_on_the_guest": 26}}}}, "HSE06": {"moments_and_shares": "Hirshfeld's and Voronoi's, in our DFT code", "nearest_atoms_of_the_replaced_atom_Å": {"O": [2.12, 2.12, 2.12, 2.12, 2.12, 2.12]}, "by_charge": {"+3": {"is_settled": false, "nearest_atoms_Å": {"O": [1.88, 1.88, 1.9]}, "guest_off_its_site_Å": 0.0, "largest_move_of_a_host_atom_Å": 0.26, "the_cell's_moment_μB": 4, "moment_on_the_guest_μB": 2.99, "highest_filled_orbital": {"eV": -0.06, "percent_on_the_guest": 0}, "lowest_empty_orbital": {"eV": 1.52, "percent_on_the_guest": 0}}, "+2": {"guest_off_its_site_Å": 0.0, "largest_move_of_a_host_atom_Å": 0.25, "the_cell's_moment_μB": 3, "moment_on_the_guest_μB": 2.99, "highest_filled_orbital": {"eV": -0.14, "percent_on_the_guest": 0}, "lowest_empty_orbital": {"eV": 2.2, "percent_on_the_guest": 34}}, "+1": {"nearest_atoms_Å": {"O": [1.88, 1.88, 1.93, 1.93, 2.11, 2.11]}, "guest_off_its_site_Å": 0.0, "largest_move_of_a_host_atom_Å": 0.25, "the_cell's_moment_μB": 4, "moment_on_the_guest_μB": 3.59, "highest_filled_orbital": {"eV": 0.19, "percent_on_the_guest": 15}, "lowest_empty_orbital": {"eV": 2.21, "percent_on_the_guest": 35}}, "0": {"nearest_atoms_Å": {"O": [2.06, 2.06, 2.06, 2.06, 2.06, 2.06]}, "guest_off_its_site_Å": 0.0, "largest_move_of_a_host_atom_Å": 0.06, "the_cell's_moment_μB": 5, "moment_on_the_guest_μB": 4.23, "highest_filled_orbital": {"eV": 0.24, "percent_on_the_guest": 16}, "lowest_empty_orbital": {"eV": 4.36, "percent_on_the_guest": 84}}, "-1": {"nearest_atoms_Å": {"O": [2.15, 2.15, 2.19, 2.19, 2.19, 2.19]}, "guest_off_its_site_Å": 0.0, "largest_move_of_a_host_atom_Å": 0.08, "the_cell's_moment_μB": 4, "moment_on_the_guest_μB": 3.64, "highest_filled_orbital": {"eV": 2.52, "percent_on_the_guest": 87}, "lowest_empty_orbital": {"eV": 5.97, "percent_on_the_guest": 0}}}}, "DD-RSH-CAM": {"moments_and_shares": "Hirshfeld's and Voronoi's, in our DFT code", "nearest_atoms_of_the_replaced_atom_Å": {"O": [2.12, 2.12, 2.12, 2.12, 2.12, 2.12]}, "by_charge": {"+3": {"is_settled": false, "nearest_atoms_Å": {"O": [1.94, 1.96, 1.99, 1.99, 2.13, 2.36]}, "guest_off_its_site_Å": 0.23, "largest_move_of_a_host_atom_Å": 0.3, "the_cell's_moment_μB": 6, "moment_on_the_guest_μB": 4.39, "highest_filled_orbital": {"eV": -0.05, "percent_on_the_guest": 0}, "lowest_empty_orbital": {"eV": 3.65, "percent_on_the_guest": 2}}, "0": {"is_settled": false, "nearest_atoms_Å": {"O": [2.06, 2.06, 2.06, 2.06, 2.06, 2.06]}, "guest_off_its_site_Å": 0.0, "largest_move_of_a_host_atom_Å": 0.07, "the_cell's_moment_μB": 5, "moment_on_the_guest_μB": 4.42, "highest_filled_orbital": {"eV": -0.01, "percent_on_the_guest": 4}, "lowest_empty_orbital": {"eV": 6.92, "percent_on_the_guest": 74}}, "-1": {"is_settled": false, "nearest_atoms_Å": {"O": [2.17, 2.17, 2.2, 2.2, 2.2, 2.2]}, "guest_off_its_site_Å": 0.0, "largest_move_of_a_host_atom_Å": 0.09, "the_cell's_moment_μB": 4, "moment_on_the_guest_μB": 3.73, "highest_filled_orbital": {"eV": 2.17, "percent_on_the_guest": 87}, "lowest_empty_orbital": {"eV": 7.55, "percent_on_the_guest": 0}}, "-3": {"is_settled": false, "nearest_atoms_Å": {"O": [2.13, 2.13, 2.14, 2.27, 2.29, 2.33]}, "guest_off_its_site_Å": 0.19, "largest_move_of_a_host_atom_Å": 0.31, "the_cell's_moment_μB": 4, "moment_on_the_guest_μB": 3.69, "highest_filled_orbital": {"eV": 5.22, "percent_on_the_guest": 3}, "lowest_empty_orbital": {"eV": 7.61, "percent_on_the_guest": 0}}}}}, "structure": {"host": {"relaxed_in": "r²SCAN", "relaxed_by": "our DFT code", "cell": {"a": 9.834}, "sites": [["Sc", "8a", 0, 0, 0], ["Sc", "24d", 0.2859, 0, 0.25], ["O", "48e", 0.0955, 0.1415, 0.6312]], "starting_structure": "a measured one from the Crystallography Open Database"}, "defect_in_r²SCAN": {"supercell_vectors_Å": [[0.0, 0.0, -9.834], [0.0, 9.834, 0.0], [9.834, 0.0, 0.0]], "the_16_nearest_atoms_from_the_guest_by_charge_Å": {"+2": [["O", 0.76, -1.26, -1.2], ["O", -0.76, 1.26, 1.2], ["O", 1.26, 1.2, -0.76], ["O", 1.2, -0.77, 1.26], ["O", -1.26, -1.2, 0.76], ["O", -1.2, 0.77, -1.26], ["Sc", -0.02, 2.46, -2.09], ["Sc", 2.09, 0.02, -2.46], ["Sc", 2.46, -2.09, -0.02], ["Sc", -2.09, -0.02, 2.46], ["Sc", -2.46, 2.09, 0.02], ["Sc", 0.02, -2.46, 2.09], ["Sc", 2.81, 0.05, 2.47], ["Sc", -2.81, -0.05, -2.47], ["Sc", 2.47, 2.81, 0.05], ["Sc", 0.05, 2.47, 2.81]], "+1": [["O", -1.17, 0.77, -1.25], ["O", 1.17, -0.76, 1.25], ["O", 0.81, -1.28, -1.23], ["O", -0.81, 1.28, 1.23], ["O", -1.39, -1.29, 0.91], ["O", 1.39, 1.3, -0.91], ["Sc", -2.44, 2.08, 0.03], ["Sc", 2.44, -2.08, -0.02], ["Sc", 0.04, 2.46, -2.08], ["Sc", -0.03, -2.46, 2.09], ["Sc", -2.1, -0.04, 2.45], ["Sc", 2.1, 0.04, -2.45], ["Sc", -0.04, -2.45, -2.8], ["Sc", 0.03, 2.46, 2.8], ["Sc", 2.81, 0.05, 2.46], ["Sc", -2.81, -0.05, -2.46]], "0": [["O", 1.36, 1.26, -0.89], ["O", 0.89, -1.36, -1.27], ["O", -0.89, 1.36, 1.26], ["O", -1.27, 0.89, -1.36], ["O", 1.27, -0.89, 1.36], ["O", -1.36, -1.26, 0.89], ["Sc", -2.44, 2.09, 0.01], ["Sc", 0.01, -2.44, 2.09], ["Sc", 2.44, -2.08, -0.01], ["Sc", -0.01, 2.44, -2.09], ["Sc", 2.09, 0.01, -2.44], ["Sc", -2.09, -0.01, 2.44], ["Sc", 2.45, 2.8, 0.01], ["Sc", -2.45, -2.8, -0.01], ["Sc", 0.01, 2.45, 2.8], ["Sc", -0.01, -2.45, -2.8]], "-1": [["O", 0.95, -1.39, -1.28], ["O", -0.95, 1.39, 1.28], ["O", 1.42, 1.31, -0.98], ["O", 1.3, -0.99, 1.43], ["O", -1.43, -1.31, 0.98], ["O", -1.31, 0.98, -1.43], ["Sc", 2.44, -2.09, 0.0], ["Sc", 2.1, 0.01, -2.44], ["Sc", -2.44, 2.09, 0.0], ["Sc", -2.1, -0.01, 2.44], ["Sc", 0.0, 2.44, -2.1], ["Sc", 0.0, -2.44, 2.1], ["Sc", 0.0, 2.44, 2.79], ["Sc", 0.0, -2.44, -2.79], ["Sc", 2.79, -0.01, 2.44], ["Sc", -2.79, 0.01, -2.44]], "-2": [["O", 0.99, -1.44, -1.31], ["O", -0.99, 1.44, 1.31], ["O", 1.33, -1.02, 1.47], ["O", -1.33, 1.02, -1.47], ["O", 1.48, 1.33, -1.03], ["O", -1.48, -1.33, 1.03], ["Sc", -0.01, -2.43, 2.08], ["Sc", 0.01, 2.43, -2.08], ["Sc", 2.43, -2.09, 0.01], ["Sc", -2.43, 2.09, -0.01], ["Sc", 2.1, -0.01, -2.43], ["Sc", -2.1, 0.01, 2.43], ["Sc", -0.01, 2.44, 2.79], ["Sc", 2.43, 2.79, -0.01], ["Sc", 0.0, -2.44, -2.79], ["Sc", 2.79, 0.0, 2.44]]}}}, "notes": {"on all the methods": ["Charges from +3 to −3 were calculated, in a supercell of 80 atoms whose images lie 9.8 Å apart. There, at one mean-value k-point, away from Γ, VASP relaxed 133 defect structures with PBEsol, and then, with r²SCAN, the best at each charge that the defect held. A relaxation stops, often at its first step in the second functional, once it is predicted to gain under 4 meV more in the first or 8 meV in the second (16 after its first step), and that gain is counted. One that runs out of steps may have up to 50 meV left. The size correction (after Kumagai and Oba) uses a static permittivity of 15.6. Of the structures in PBEsol, 32 began from random distortions on the reported site, at charges of +2, +1, 0, −1, −2 and −3. Where PBEsol left other forms near the best there, the lowest few were relaxed in r²SCAN too. Last, four in PBEsol began from the best structure of a nearby charge. That stage found no clearly lower state that is counted. Each of two sites of Sc had its own search through the charges. The numbers here are for the site Sc1, on which the defect costs least in r²SCAN, to within 0.05 eV, at a charge of 0.", "With r²SCAN, VASP also ran the states that are stable or nearly so in a larger supercell, of 160 atoms whose images lie 13.9 Å apart, but at a charge of −2, a carrier that was held in the first cell didn't stay localised there by our test, which can be too strict. So they all keep the first cell's energies, of which that state's is less sure than usual.", "The levels on the other site are only for information, and are from r²SCAN's energies, counted from HSE06's valence-band top. On Sc2 it costs 0.03 eV more in mid-gap, and has (+2/+1) at 1.04 eV; (+1/0) at 1.39 eV; (0/−1) at 3.75 eV; (−1/−2) at 5.17 eV.", "Only the nearest neighbours are listed, so longer bonds may be left out.", "An element's sites are numbered in the order in which the structure lists them.", "Every value leaves out spin–orbit coupling, which in r²SCAN hardly changes the host's gap.", "The host was relaxed with its symmetry kept. On a coarser k-mesh that both codes took, VASP's gap with the supercell's PAW files differs from our DFT code's in HSE06 by −0.010 eV (−0.2%), and in DD-RSH-CAM by +0.015 eV (+0.2%).", "DD-RSH-CAM's share of exact exchange comes from the electronic permittivity in r²SCAN, and wasn't made self-consistent. Fitted to the screening in the random-phase approximation on r²SCAN's bands, its inverse range is 1.45 Å⁻¹.", "The search can still miss a lower structure. In 91 settled defects of a random sample, twelve further random starting structures at each charge that they held lowered the least energy at some Fermi level by over 0.1 eV in 11, in r²SCAN's first supercell. The median of those falls was 0.4 eV (17% of the gap), and the largest 1.9 eV. Counting unstable charges too, 27 of 424 states fell by over 0.1 eV. This record's values include no such further random structures.", "To scale any error here, 0.1 eV is 1.8% of this crystal's gap in HSE06. The tests and other runs of ours that the methods' notes cite mostly used earlier builds of the programs."], "on r²SCAN": ["Aligned by the mean electrostatic potential, HSE06's valence-band top lies 0.68 eV below r²SCAN's, and its conduction-band bottom 0.57 eV above r²SCAN's, whose gap is 4.45 eV with the supercell's settings. Unless it is said below, a deep level stays put while those edges move, so its depth changes by that edge's shift.", "At a charge of −1, with four unpaired electrons and 93% of the atoms' spin on one Fe, it has 6 O at 2.12 to 2.17 Å, where Sc had 6 O at 2.12 Å. At a charge of −2, with three unpaired electrons and 86% of the atoms' spin on one Fe, it has 6 O at 2.18 to 2.24 Å, where Sc had 6 O at 2.12 Å. At a charge of 0, with five unpaired electrons and 85% of the atoms' spin on one Fe, it has 6 O at 2.06 Å, where Sc had 6 O at 2.12 Å. At a charge of +1, with four unpaired electrons and 88% of the atoms' spin on one Fe, it has 6 O at 1.88 to 2.11 Å, where Sc had 6 O at 2.12 Å. At a charge of +2, with three unpaired electrons and 91% of the atoms' spin on one Fe, it has 6 O at 1.90 Å, where Sc had 6 O at 2.12 Å.", "At a charge of −1 the defect can capture a hole from the valence-band top, which frees 3.64 eV. The atoms then move, by 1.3 amu^½ Å in mass-weighted distance, and give 0.89 eV to phonons, so the emission peaks at 2.75 eV. Of that relaxation, 0.33 eV is the correction for the cell's size, mostly for the ions' polarisation beyond it. The motion and its forces are only those within the cell. By the forces that set off that motion, the phonons' mean energy is 66 meV, and so the Huang–Rhys factor is 14. That makes the band 0.57 eV wide at half its height in the cold, and 0.62 eV at 300 K. The two states' parabolas cross 2.1 eV up, which is the classical barrier to capture without light. Any error in HSE06's gap passes into these energies. Stiff modes rule the phonons' mean energy, so the Huang–Rhys factor is a lower bound. This isn't the light of a transition within Fe's own d or f shells, which wasn't calculated. The hole is taken from its band's edge, though by this method it first traps itself in this crystal, by 0.43 eV, which would lower the zero-phonon line by as much. In our tests of an earlier version of this method in GaN, emission peaks were 0.15 to 0.9 eV too low, or 4 to 26% of its gap.", "Where Fe has a partly filled d or f shell, its levels are less sure, since r²SCAN misplaces such a shell. That near the conduction-band bottom, and at so high a charge, (−1/−2) may not lie in the gap at all, given the error of the correction for the cell's size.", "No formation energy is given at a charge of +3, where the spin that lay lowest in PBEsol had some of its charge in a band, so that the one that was kept may be an excited state.", "O₂ is taken as no richer than at 1000 K and 1 bar, and all else is at 0 K. With the Fermi level less than 1.12 eV above the valence-band top, or less than 1.64 eV below the conduction-band bottom, its energy is below zero, so it would form until it had pushed the Fermi level back.", "At a charge of −3, where it isn't stable, the last carriers may be the band's own, which only so small a cell holds near the defect. The level (−1/−2) lies inside r²SCAN's own conduction band, and would leave the gap if it moved with that edge to HSE06's. The charge +1 is stable by only 0.10 eV, which is within this method's error, so it may not be stable at all. HSE06 often makes so wide a gap too narrow, by a few tenths of an eV or, in the widest, by over 2 eV, so levels may lie further from one edge or both than is given, and one just inside the true gap may be missed. The edges' error also passes into the formation energies of charged states, and of those with a shallow or localised carrier.", "The chemical potentials rest on energies at 0 K in r²SCAN, by our DFT code, of the elements, the host and any competing phases, each relaxed within its symmetry and searched for lower magnetic states in small cells. Those phases were picked from lists of known and predicted crystals by earlier calculations and learned potentials' estimates, so one may have been missed. Unmeasured cells that seem to be only the host with a little of the guest weren't counted.", "The formation energy depends only on the difference between the two chemical potentials, and other pairs may give the same."], "on HSE06": ["Our DFT code then relaxed the perfect cell and twelve of the defect's structures in HSE06, on the same lattice. The perfect cell's atoms moved by up to 0.01 Å, which gained 0.02 eV, and the defect's structures were given the same moves beforehand. The valence-band top and the gap of 5.71 eV are HSE06's by our DFT code for the crystal's own cell, whose atoms were relaxed likewise, but on a k-mesh and with its symmetry kept. That widened the gap by 0.02 eV.", "At a charge of +3 the last holes include some on the host's atoms, up to 6.4 Å from the guest. Their level of 0.17 eV is hardly deeper, if at all, than that of a hole in the perfect crystal, which we estimate at 0.29 eV. So that charge isn't counted. Whether a charge more positive than +2 is stable isn't known.", "At each structure's end our DFT code searched for a lower electronic state, with the net spin free. The atoms were held in that search, so it can miss a state that is lower only once they have moved. For the states that count it found none more than 0.03 eV lower.", "At a charge of +3 the defect was also relaxed from the structure and spin that it has in DD-RSH-CAM, which gave no clearly lower state that it holds tightly. At a charge of +2 the defect was also relaxed from the structure and spin that it has in DD-RSH-CAM, which gave no clearly lower state that it holds tightly. At a charge of −3 the defect was also relaxed from the structure and spin that it has in DD-RSH-CAM, which gave the state that counts, whose gain on relaxing is from there.", "As the Fermi level rises through the gap, the defect's charge seems to go from +3 to +2, then +1, then 0, then −1. (+3/+2) isn't settled, and came out 0.17 eV above the valence-band top and 5.54 eV below the conduction-band bottom. (+2/+1) lies 0.71 eV above the valence-band top and 5.00 eV below the conduction-band bottom. (+1/0) lies 0.93 eV above the valence-band top and 4.78 eV below the conduction-band bottom. (0/−1) lies 3.44 eV above the valence-band top and 2.27 eV below the conduction-band bottom.", "Counting from the valence-band top, the study from r²SCAN's energies, in HSE06's gap of 5.69 eV on r²SCAN's structure, has (+2/+1) at 1.23 eV; (+1/0) at 1.42 eV; (0/−1) at 3.64 eV; (−1/−2) at 5.59 eV.", "At a charge of −1, with four unpaired electrons and 91% of the atoms' spin on one Fe, it has 6 O at 2.15 to 2.19 Å, where Sc had 6 O at 2.12 Å. At a charge of 0, with five unpaired electrons and 85% of the atoms' spin on one Fe, it has 6 O at 2.06 Å, where Sc had 6 O at 2.12 Å. At a charge of +1, with four unpaired electrons and 90% of the atoms' spin on one Fe, it has 6 O at 1.88 to 2.11 Å, where Sc had 6 O at 2.12 Å.", "The defect's own relaxation in HSE06 gained 0.35 eV at +3, 0.02 eV at +2, 0.02 eV at +1, 0.01 eV at 0, 0.02 eV at −1, 0.15 eV at −2 and 0.07 eV at −3.", "At a charge of −1 the defect can capture a hole from the valence-band top, which frees 3.44 eV. The atoms then move, by 1.4 amu^½ Å in mass-weighted distance, and give 1.14 eV to phonons, so the emission peaks at 2.31 eV. Of that relaxation, 0.35 eV is the correction for the cell's size, mostly for the ions' polarisation beyond it. The motion and its forces are only those within the cell. By the forces that set off that motion, the phonons' mean energy is 67 meV, and so the Huang–Rhys factor is 17. That makes the band 0.65 eV wide at half its height in the cold, and 0.70 eV at 300 K. The two states' parabolas cross 1.2 eV up, which is the classical barrier to capture without light. Any error in HSE06's gap passes into these energies. Stiff modes rule the phonons' mean energy, so the Huang–Rhys factor is a lower bound. This isn't the light of a transition within Fe's own d or f shells, which wasn't calculated. This hybrid's light, as it's calculated here, wasn't checked against measurement.", "Where Fe has a partly filled d or f shell, its levels are less sure, since its starting structures and spins come from semilocal functionals, and a hybrid too can misplace such a shell. That near the valence-band top, and at so high a charge, (+3/+2) may not lie in the gap at all, given the error of the correction for the cell's size.", "The charge +1 is stable by only 0.11 eV, which is within this method's error, so it may not be stable at all. HSE06 often makes so wide a gap too narrow, by a few tenths of an eV or, in the widest, by over 2 eV, so levels may lie further from one edge or both than is given, and one just inside the true gap may be missed.", "The search can miss holes that are trapped on separate anions, and the hybrid was given a further start for them only where its notes say so, on one choice of atoms. So a state with several holes may lie lower than any here, by some tenths of an eV or more, which would move or add levels on the valence band's side."], "on DD-RSH-CAM": ["Our DFT code then relaxed the perfect cell and eleven of the defect's structures in DD-RSH-CAM, on the same lattice. The perfect cell's atoms moved by up to 0.02 Å, which gained 0.06 eV, and the defect's structures were given the same moves beforehand. The valence-band top and the gap of 7.28 eV are DD-RSH-CAM's by our DFT code for the crystal's own cell, whose atoms were relaxed likewise, but on a k-mesh and with its symmetry kept. That widened the gap by 0.05 eV. DD-RSH-CAM's share of exact exchange falls from 100% at short range to 24% at long range, which is the inverse of the crystal's electronic permittivity, and is half way between at 0.3 Å.", "At a charge of +3 the last holes include some on the host's atoms, up to 6.3 Å from the guest. Their level of 1.18 eV is hardly deeper, if at all, than that of a hole in the perfect crystal, which we estimate at 1.25 eV. So that charge isn't counted. Whether a charge more positive than 0 is stable isn't known.", "At each structure's end our DFT code searched for a lower electronic state, with the net spin free. The atoms were held in that search, so it can miss a state that is lower only once they have moved. At a charge of +3 the state that counts is that search's, with six unpaired electrons, and lies 0.06 eV below the state with four unpaired electrons from which the search began, which is part of its gain on relaxing. At a charge of +2 the state that counts is that search's, with five unpaired electrons, and lies 0.06 eV below the state with three unpaired electrons from which the search began, which is part of its gain on relaxing. At a charge of −3 the state that counts is that search's, with four unpaired electrons, and lies 1.00 eV below the state with two unpaired electrons from which the search began, which is part of its gain on relaxing.", "At a charge of +3 the defect was also relaxed from the structure and spin that it has in HSE06, which gave no clearly lower state that it holds tightly. At a charge of +2 the defect was also relaxed from the structure and spin that it has in HSE06, which gave no clearly lower state that it holds tightly.", "As the Fermi level rises through the gap, the defect's charge seems to go from +3 to 0, then −1, then −3. (+3/0) isn't settled, and came out 1.18 eV above the valence-band top and 6.10 eV below the conduction-band bottom. It takes more than one electron at once (negative U), and there the charge +2 lies 0.03 eV higher and +1 lies 0.35 eV higher. (0/−1) isn't settled, and came out 4.70 eV above the valence-band top and 2.58 eV below the conduction-band bottom. (−1/−3) isn't settled: at a charge of −2, a further hole may well be held like the one before it, but this method can't show by how much. Whatever that state's energy, the charges −1 and −3 cross 7.00 eV above the valence-band top and 0.27 eV below the conduction-band bottom. The charge of −1 may not be stable at all, since the state at a charge of −2 may lie lower.", "Counting from the valence-band top, the study from r²SCAN's energies, in HSE06's gap of 5.7 eV, has (+2/+1) at 1.23 eV; (+1/0) at 1.42 eV; (0/−1) at 3.64 eV; (−1/−2) at 5.59 eV. That puts (+2/+1) 4.46 eV, (+1/0) 4.27 eV, (0/−1) 2.05 eV and (−1/−2) 0.10 eV below HSE06's conduction-band bottom.", "At a charge of −1, with four unpaired electrons and 93% of the atoms' spin on one Fe, it has 6 O at 2.17 to 2.20 Å, where Sc had 6 O at 2.12 Å. At a charge of 0, with five unpaired electrons and 89% of the atoms' spin on one Fe, it has 6 O at 2.06 Å, where Sc had 6 O at 2.12 Å. At a charge of −3, with four unpaired electrons and 92% of the atoms' spin on one Fe, it has 6 O at 2.13 to 2.33 Å, where Sc had 6 O at 2.12 Å. At a charge of +3, with six unpaired electrons and 56% of the atoms' spin on one Fe, it has 6 O at 1.94 to 2.36 Å, where Sc had 6 O at 2.12 Å.", "In DD-RSH-CAM some of the charge is in a band at a charge of −2, so that state is left out.", "The defect's own relaxation in DD-RSH-CAM gained 1.75 eV at +3, 0.83 eV at +2, 0.06 eV at +1, 0.01 eV at 0, 0.04 eV at −1 and 1.20 eV at −3.", "The following capture's numbers are only for information, and aren't settled, since its level isn't. At a charge of −1 the defect can capture a hole from the valence-band top, which frees 4.70 eV. The atoms then move, by 1.6 amu^½ Å in mass-weighted distance, and give 1.30 eV to phonons, so the emission peaks at 3.41 eV. Of that relaxation, 0.37 eV is the correction for the cell's size, mostly for the ions' polarisation beyond it. The motion and its forces are only those within the cell. By the forces that set off that motion, the phonons' mean energy is 66 meV, and so the Huang–Rhys factor is 20. That makes the band 0.69 eV wide at half its height in the cold, and 0.75 eV at 300 K. The two states' parabolas cross 2.2 eV up, which is the classical barrier to capture without light. Any error in DD-RSH-CAM's gap passes into these energies.", "Where Fe has a partly filled d or f shell, its levels are less sure, since its starting structures and spins come from semilocal functionals, and a hybrid too can misplace such a shell.", "These further numbers aren't settled. A state at a charge of −2 isn't counted, since some of the charge is in a band. If it is counted, then by DD-RSH-CAM's own states, at +3, +2, +1, 0, −1, −2 and −3, the metastable (−2/−3) lies 0.53 eV below the conduction-band bottom. The energy of so spread an electron depends on the cell. At its one k-point, the perfect crystal's lowest empty level lies 0.23 eV above the conduction-band bottom, and the electron gains up to 0.42 eV by exchange with itself.", "In our tests on oxides of Zn, Cd or main-group metals, DD-RSH-CAM's gap was usually wider than the measured one, in nine of them by 0.7 eV on average. So this gap may be too wide, and levels may lie nearer one edge or both than is given.", "The search can miss holes that are trapped on separate anions, and the hybrid was given a further start for them only where its notes say so, on one choice of atoms. So a state with several holes may lie lower than any here, by some tenths of an eV or more, which would move or add levels on the valence band's side.", "No charge more positive than +3 was calculated, though it may reach one, so a level may be missing, and the formation energy too high."]}, "run_times": ["HSE06 single point, with a search for lower states, in our DFT code, 2 runs (80 atoms): 356 to 520 s each on 8 vCPUs (AMD EPYC).", "HSE06 relaxation, with a search for lower states, in our DFT code, 14 runs (80 atoms): 392 to 10,083 s each on 8 vCPUs (AMD EPYC, Intel Xeon).", "HSE06 band edges of the host in our DFT code (40 atoms): 44 s on 16 vCPUs (AMD EPYC).", "HSE06 relaxation of the host's own cell in our DFT code (40 atoms): 368 s on 8 vCPUs (Intel Xeon).", "HSE06 band edges of the host in our DFT code (40 atoms): 79 s on 8 vCPUs (AMD EPYC).", "DD-RSH-CAM single point, with a search for lower states, in our DFT code, 2 runs (80 atoms): 839 to 1,476 s each on 8 vCPUs (AMD EPYC, Intel Xeon).", "DD-RSH-CAM relaxation, with a search for lower states, in our DFT code, 13 runs (80 atoms): 539 to 25,661 s each on 8 vCPUs (AMD EPYC, Intel Xeon).", "DD-RSH-CAM band edges of the host in our DFT code, 2 runs (40 atoms): 67 to 193 s each on 16 vCPUs (AMD EPYC, Intel Xeon).", "DD-RSH-CAM relaxation of the host's own cell in our DFT code (40 atoms): 847 s on 8 vCPUs (Intel Xeon).", "HSE06 single point of a reference in our DFT code, 2 runs (1 to 2 atoms): 34 to 72 s each on 8 vCPUs (AMD EPYC).", "r²SCAN single point, with a search for lower states, in our DFT code, 6 runs (80 atoms): 65 to 703 s each on 8 vCPUs (AMD EPYC, Intel Xeon).", "r²SCAN single point of a reference in our DFT code, 2 runs (1 to 2 atoms): 8 to 11 s each on 8 vCPUs (AMD EPYC)."]}